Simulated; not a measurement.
{"material": "amorphous Ho₀.₈Zr₀.₂O₁.₃₇N₀.₁₅ on GaN", "family": "amorphous insulators on GaN and silicon carbide", "design": {"channel": "GaN", "host": "Ho", "guest": "Zr", "share": 0.2, "nitrogen": 0.1}, "what": "one cell of amorphous Ho₀.₈Zr₀.₂O₁.₃₇N₀.₁₅", "formula": "Ho32Zr8N6O55", "method": "Quenched from the melt with the learned potential PET-MAD, which also gave the vibrations, and relaxed with its cell in r²SCAN (our DFT code). The gap with vibrations is from one snapshot, so its difference from the gap at rest is noisy. A gap is at Γ. It passes over one filled level for every 20 anions, and up to as many empty ones that are spread over fewer than ten atoms. The optical permittivity is from r²SCAN in VASP.", "check_against_measurements": {"summary": "Barriers for holes were compared with 18 photoemission values from three groups, mostly of simple oxides on GaN. A change of insulator within one group's values was 0.63 eV off, against 1.03 eV for predicting no change, but among the metal oxides alone it was hardly better than predicting no change. Barriers for electrons failed the same check (1.6 eV off, no better than no change), and oxynitrides, the interface's own dipole and the other properties are unchecked.", "properties": {"barrier for holes": {"bar": "missed, with an error in a change of 0.63 eV, where 0.5 was allowed and predicting no change gives 1.03", "least_change_taken_as_resolved": "0.65 eV"}}, "failed": {"barrier for electrons": "an error in a change of 1.63 eV, against a bar of 0.50 and 1.60 for predicting no change"}}, "caveats": ["The learned potential treated Ho as Y. DFT has Ho with its 4f shell in the core, so the edges leave out any 4f levels.", "The hybrid's gaps of these glasses can miss those of real films by about 2 eV either way. Silica's is 9.9 eV against a measured 8.9 (Afanas'ev and Stesmans, 2000), and MgO's barriers on GaN are 2.3 eV for holes and 0.1 for electrons, against a measured 1.2 and 2.8 (Supardan and colleagues, 2019)."], "caution": "Some of these results are doubtful; see the notes after them.", "quench_ps": 14.1, "partly_crystallised": false, "density_g_cm3": 7.935, "optical_permittivity_zz": 4.124, "gap_ev": {"r2scan": 3.583, "hse06": 4.459, "dielectric_dependent_pbe0": 5.128, "dielectric_dependent_pbe0_with_vibrations": 4.821}, "cations": {"Ho": {"anions_around": 6.281, "median_bond_angstrom": 2.291}, "Zr": {"anions_around": 5.875, "median_bond_angstrom": 2.114}}, "largest_force_left_ev_angstrom": 0.056, "structure_from_learned_potential": {"lattice_angstrom": [[11.43, 0.0, 0.0], [0.0, 11.43, 0.0], [0.0, 0.0, 11.43]], "sites_fractional": [["O", 0.9591, 0.8512, 0.5326], ["Ho", 0.6546, 0.5078, 0.5404], ["Ho", 0.3127, 0.9944, 0.5349], ["O", 0.9917, 0.2654, 0.7667], ["Ho", 0.5071, 0.9851, 0.9784], ["O", 0.8869, 0.8014, 0.7923], ["O", 0.9404, 0.0337, 0.8076], ["Ho", 0.7474, 0.0021, 0.1625], ["O", 0.2568, 0.2683, 0.8594], ["O", 0.3452, 0.6069, 0.222], ["Ho", 0.8525, 0.9505, 0.6638], ["O", 0.8936, 0.5406, 0.111], ["O", 0.8919, 0.0543, 0.043], ["O", 0.1324, 0.0646, 0.453], ["Zr", 0.8384, 0.4533, 0.9588], ["Ho", 0.3721, 0.2356, 0.713], ["O", 0.0143, 0.3188, 0.5179], ["O", 0.2986, 0.8311, 0.4407], ["Ho", 0.9333, 0.7236, 0.1672], ["O", 0.6488, 0.4043, 0.3571], ["N", 0.8274, 0.6319, 0.3288], ["Ho", 0.3034, 0.2663, 0.0732], ["N", 0.4659, 0.6073, 0.9394], ["Zr", 0.9305, 0.9077, 0.9392], ["N", 0.6724, 0.8748, 0.61], ["O", 0.2334, 0.298, 0.5921], ["O", 0.9067, 0.365, 0.2726], ["O", 0.1441, 0.1724, 0.0196], ["O", 0.033, 0.8277, 0.304], ["O", 0.3953, 0.096, 0.0851], ["Ho", 0.071, 0.1664, 0.6275], ["Ho", 0.0028, 0.1878, 0.1444], ["Ho", 0.418, 0.9689, 0.2444], ["O", 0.6619, 0.1135, 0.0099], ["O", 0.6276, 0.6024, 0.1824], ["O", 0.7048, 0.3807, 0.0913], ["O", 0.6798, 0.1806, 0.4711], ["Ho", 0.7158, 0.7141, 0.7372], ["O", 0.1169, 0.569, 0.3851], ["Ho", 0.563, 0.4669, 0.8431], ["Zr", 0.5839, 0.2567, 0.0863], ["O", 0.7088, 0.0771, 0.7511], ["O", 0.4815, 0.3253, 0.9639], ["O", 0.5671, 0.6106, 0.6826], ["Ho", 0.2135, 0.7298, 0.3016], ["Ho", 0.6575, 0.9926, 0.4495], ["N", 0.9826, 0.4879, 0.8579], ["Zr", 0.7708, 0.4844, 0.2421], ["Ho", 0.8316, 0.1715, 0.8919], ["Ho", 0.3018, 0.5687, 0.0376], ["O", 0.5705, 0.8751, 0.1353], ["Ho", 0.0688, 0.47, 0.2105], ["Ho", 0.3835, 0.7269, 0.8051], ["O", 0.3693, 0.3861, 0.4143], ["Ho", 0.2444, 0.0595, 0.8856], ["O", 0.9116, 0.0984, 0.2925], ["O", 0.7178, 0.5895, 0.8991], ["Ho", 0.9531, 0.6671, 0.4794], ["Zr", 0.1901, 0.8109, 0.0198], ["O", 0.2301, 0.0735, 0.6926], ["N", 0.9355, 0.3035, 0.0063], ["O", 0.3655, 0.1117, 0.3764], ["O", 0.5243, 0.8777, 0.3845], ["Ho", 0.929, 0.4278, 0.668], ["Ho", 0.6126, 0.7069, 0.0183], ["O", 0.1834, 0.4222, 0.042], ["O", 0.2766, 0.8606, 0.1725], ["Ho", 0.2168, 0.4985, 0.545], ["O", 0.496, 0.0973, 0.5907], ["Ho", 0.6582, 0.7472, 0.3075], ["Ho", 0.2284, 0.2471, 0.4002], ["Zr", 0.9845, 0.971, 0.4013], ["Ho", 0.0458, 0.6612, 0.8126], ["Ho", 0.4486, 0.7402, 0.5283], ["Ho", 0.5208, 0.2382, 0.3766], ["O", 0.1537, 0.2925, 0.2355], ["O", 0.411, 0.873, 0.6625], ["O", 0.0565, 0.5742, 0.6282], ["O", 0.8124, 0.5994, 0.6081], ["Ho", 0.4754, 0.4989, 0.29], ["O", 0.1264, 0.6546, 0.1439], ["O", 0.5229, 0.3583, 0.6774], ["Ho", 0.8582, 0.2524, 0.4241], ["O", 0.8049, 0.8343, 0.0679], ["N", 0.2197, 0.6802, 0.8981], ["O", 0.1051, 0.948, 0.953], ["O", 0.0098, 0.7578, 0.9872], ["Ho", 0.6639, 0.2354, 0.6581], ["O", 0.5822, 0.8414, 0.8548], ["O", 0.4479, 0.0829, 0.8249], ["O", 0.3248, 0.6268, 0.6231], ["O", 0.9049, 0.0846, 0.5347], ["Zr", 0.5554, 0.9693, 0.7128], ["O", 0.4588, 0.3198, 0.2013], ["O", 0.7775, 0.3612, 0.5737], ["Zr", 0.083, 0.3357, 0.9085], ["O", 0.7423, 0.3452, 0.831], ["O", 0.6001, 0.1167, 0.2472], ["O", 0.7774, 0.9051, 0.3309], ["O", 0.555, 0.6247, 0.4201], ["O", 0.3357, 0.8881, 0.9305]]}, "structure_after_r2scan": {"lattice_angstrom": [[11.135, -0.048, 0.072], [-0.048, 11.367, -0.193], [0.072, -0.193, 11.53]], "sites_fractional": [["O", 0.9606, 0.8484, 0.5227], ["Ho", 0.6437, 0.4994, 0.5517], ["Ho", 0.3094, 0.9957, 0.5296], ["O", 0.986, 0.2637, 0.7634], ["Ho", 0.5066, 0.9878, 0.9731], ["O", 0.8921, 0.7975, 0.7867], ["O", 0.9428, 0.0303, 0.8053], ["Ho", 0.7439, 0.9988, 0.1622], ["O", 0.2522, 0.2649, 0.8546], ["O", 0.3405, 0.5962, 0.2232], ["Ho", 0.8538, 0.9453, 0.6598], ["O", 0.8984, 0.5391, 0.1127], ["O", 0.8895, 0.0548, 0.0409], ["O", 0.1291, 0.0655, 0.452], ["Zr", 0.8367, 0.4551, 0.96], ["Ho", 0.3701, 0.2338, 0.7093], ["O", 0.0174, 0.3132, 0.5124], ["O", 0.2919, 0.8261, 0.4454], ["Ho", 0.9364, 0.7248, 0.1632], ["O", 0.6534, 0.4031, 0.3602], ["N", 0.8397, 0.6305, 0.3311], ["Ho", 0.2953, 0.2669, 0.0829], ["N", 0.4696, 0.6156, 0.9452], ["Zr", 0.9308, 0.9058, 0.9366], ["N", 0.669, 0.8668, 0.6035], ["O", 0.2335, 0.2955, 0.5919], ["O", 0.9101, 0.3619, 0.2697], ["O", 0.1436, 0.1704, 0.0191], ["O", 0.042, 0.8417, 0.2842], ["O", 0.4093, 0.1078, 0.0899], ["Ho", 0.0661, 0.1633, 0.6237], ["Ho", 0.9967, 0.1924, 0.1423], ["Ho", 0.43, 0.9727, 0.2426], ["O", 0.6624, 0.1179, 0.0132], ["O", 0.6304, 0.6128, 0.1932], ["O", 0.6981, 0.3909, 0.0919], ["O", 0.6737, 0.187, 0.4749], ["Ho", 0.7142, 0.7144, 0.7411], ["O", 0.1204, 0.5725, 0.3862], ["Ho", 0.5629, 0.4734, 0.8458], ["Zr", 0.5739, 0.2651, 0.0714], ["O", 0.7105, 0.0752, 0.7478], ["O", 0.4675, 0.3406, 0.9648], ["O", 0.5624, 0.6054, 0.6975], ["Ho", 0.2154, 0.7331, 0.2968], ["Ho", 0.6575, 0.999, 0.4468], ["N", 0.9854, 0.4864, 0.8573], ["Zr", 0.7749, 0.4822, 0.2437], ["Ho", 0.8297, 0.1678, 0.8911], ["Ho", 0.3024, 0.5703, 0.0378], ["O", 0.5706, 0.8871, 0.124], ["Ho", 0.0743, 0.4736, 0.2128], ["Ho", 0.3916, 0.7245, 0.8048], ["O", 0.3649, 0.3908, 0.4147], ["Ho", 0.2412, 0.0607, 0.8764], ["O", 0.9078, 0.1034, 0.2906], ["O", 0.7211, 0.5936, 0.901], ["Ho", 0.9562, 0.6602, 0.4873], ["Zr", 0.195, 0.8135, 0.0176], ["O", 0.2255, 0.0729, 0.6876], ["N", 0.9321, 0.3033, 0.0042], ["O", 0.3618, 0.1143, 0.3777], ["O", 0.5232, 0.8749, 0.3836], ["Ho", 0.9329, 0.4252, 0.668], ["Ho", 0.6175, 0.7119, 0.0294], ["O", 0.1825, 0.4218, 0.0441], ["O", 0.2909, 0.8529, 0.1676], ["Ho", 0.224, 0.4971, 0.5402], ["O", 0.4937, 0.0928, 0.5914], ["Ho", 0.6706, 0.7397, 0.3313], ["Ho", 0.2183, 0.2447, 0.4026], ["Zr", 0.9761, 0.9689, 0.3927], ["Ho", 0.0496, 0.6592, 0.8126], ["Ho", 0.4441, 0.7459, 0.5283], ["Ho", 0.5194, 0.2389, 0.375], ["O", 0.1579, 0.2928, 0.2342], ["O", 0.4026, 0.8742, 0.6649], ["O", 0.0593, 0.5691, 0.6292], ["O", 0.8081, 0.5956, 0.6091], ["Ho", 0.4766, 0.4991, 0.2932], ["O", 0.1269, 0.6539, 0.1412], ["O", 0.5232, 0.3595, 0.6763], ["Ho", 0.855, 0.254, 0.4222], ["O", 0.804, 0.8317, 0.0669], ["N", 0.2242, 0.6791, 0.8974], ["O", 0.1065, 0.9478, 0.9515], ["O", 0.0104, 0.7562, 0.9855], ["Ho", 0.6652, 0.2345, 0.6613], ["O", 0.5853, 0.8437, 0.8493], ["O", 0.4469, 0.0886, 0.8248], ["O", 0.3275, 0.6269, 0.6232], ["O", 0.8923, 0.0822, 0.5328], ["Zr", 0.5537, 0.9673, 0.7096], ["O", 0.4654, 0.3188, 0.2058], ["O", 0.7782, 0.36, 0.5783], ["Zr", 0.0832, 0.335, 0.9065], ["O", 0.7335, 0.3418, 0.8377], ["O", 0.5995, 0.0924, 0.272], ["O", 0.7852, 0.9057, 0.3307], ["O", 0.5561, 0.6191, 0.4313], ["O", 0.3369, 0.8939, 0.9257]]}, "notes_on_the_results": {"known_limit": "Against 12 measured cases on GaN and SiC, ten of this method's conduction edges were within about 0.8 eV, as often high as low. MgO's was about 3 eV too low, and that of an oxide of Al and Ti 1.5 eV too high. So a change in the barrier for electrons between insulators was no better than predicting none. Where our DFT code holds a lanthanide's 4f shell in the core, it uses pslibrary's PAW files with an added f projector. That projector was set by agreement with VASP, so a repeat in VASP isn't wholly independent. "}, "run_times": ["r²SCAN and HSE06 on the channel's crystal in our DFT code (4 atoms): 11 s on 16 vCPUs (Intel Xeon).", "melt, quench and vibrations of the glass with PET-MAD, 6 runs (101 atoms): 1,975 to 2,127 s each on 4 vCPUs (AMD EPYC).", "r²SCAN relaxation of the glass in our DFT code, 6 runs (101 atoms): 141 to 811 s each on 16 vCPUs (AMD EPYC, Intel Xeon).", "levels of the glass in our DFT code, once with HSE06 and twice with dielectric-dependent PBE0, 6 runs (101 atoms): 231 to 613 s each on 16 vCPUs (AMD EPYC, Intel Xeon).", "melt and quench of the insulator on the channel with PET-MAD, 10 runs (280 atoms): 1,167 to 1,548 s each on 16 vCPUs (AMD EPYC, Intel Xeon).", "r²SCAN relaxation of the stack in our DFT code, 10 runs (370 atoms): 350 to 778 s each on 16 vCPUs (AMD EPYC, Intel Xeon)."]}